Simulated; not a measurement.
{"formula": "BaCuIn4", "space_group": "Cmcm", "property": "orbital make-up of the electronic states", "method": {"name": "r²SCAN, with Löwdin's projections of the states", "program": "our DFT code", "known_error": "In our tests on 61 crystals, our DFT code and VASP agreed within 0.05 eV on a centre and 1 point on a share nine times in ten, but another choice of orbitals often changes a share by 10 to 60% of itself, and typically moves a centre by 0.1 eV, or by 0.3 for an early metal's d and 0.7 for a metal's p."}, "notes": ["Our DFT code projects the states on free atoms' orbitals, made orthogonal by Löwdin's method, and our own script averages over energy, so counts and shares are approximate.", "A shell's centre is the mean energy of the middle 80% of its filled states, over all its element's atoms, and its marks are the means around their 10% and 90% points. Its count includes its share of the bonds, so a formally empty shell has one too.", "Energies are from the Fermi level, and states are counted down to −12 eV, or −17 for Ba 5p, In 5s and In 5p. A shell may have gaps between its marks, so its centre is a mean and needn't be a level. Weight in a distant band can pull a mark far out, and the centre too.", "Densities of states are of both spins, and are converged to about 5%, except beside narrow peaks and in dips. Those at the Fermi level are averaged over about 0.1 eV, so beside a steep edge they take in its tail.", "The rest of the states lies in shells that aren't named, such as most elements' outer s, or in no orbital, as between the atoms. Most metals' empty p shells aren't projected on, so their neighbours' counts and shares take in part of that weight.", "The empty d shell of Ba is projected on for the shares, and not for the counts.", "The d shell of Ba is wide enough to take in part of the neighbours' states, so its weight at the Fermi level can be too high.", "These states are calculated without spin–orbit coupling, which would split Ba 5p and In 5p."], "values": {"filled_shells": {"Ba 5p": {"electrons_per_atom": 5.9, "centre_eV": -13.66, "lower_mark_eV": -13.8, "upper_mark_eV": -12.7}, "Cu 3d": {"electrons_per_atom": 9.7, "centre_eV": -3.28, "lower_mark_eV": -3.9, "upper_mark_eV": -2.7}, "In 5s": {"electrons_per_atom": 1.3, "centre_eV": -5.16, "lower_mark_eV": -8.1, "upper_mark_eV": -1.6}, "In 5p": {"electrons_per_atom": 2.2, "centre_eV": -2.76, "lower_mark_eV": -7.6, "upper_mark_eV": -0.5}}, "states_at_the_fermi_level_per_eV_per_atom": 0.33, "mean_states_per_eV_per_atom_in_ranges_from_the_fermi_level": {"−1.5 to 0 eV": 0.49, "−0.3 to 0 eV": 0.36, "0 to 0.3 eV": 0.36, "0 to 1.5 eV": 0.39}, "shares_at_the_fermi_level_percent": {"In 5p": 55, "Ba 5d": 19, "In 5s": 16, "Cu 3d": 4, "the rest": 5}, "states_at_the_fermi_level_per_eV_per_atom_of_its_element": {"Ba 5d": 0.37, "Cu 3d": 0.078, "In 5s": 0.08, "In 5p": 0.27}}, "structure": {"cell": {"a": 4.642, "b": 17.645, "c": 7.534}, "sites": [["Ba", "4c", 0, 0.382, 0.25], ["Cu", "4c", 0, 0.7264, 0.25], ["In", "4a", 0, 0, 0], ["In", "4c", 0, 0.5765, 0.25], ["In", "8f", 0, 0.1893, 0.0536]], "relaxed_in": "r²SCAN", "starting_structure": "a calculated one from the Alexandria database"}, "ground_state": {"method": "r²SCAN", "program": "our DFT code", "energy_above_hull_meV_per_atom": 79, "magnetic_order": "none"}, "notes_on_the_results": {"notes": ["Within 1.5 eV of the Fermi level the density of states, per eV and atom and averaged over about 0.1 eV, is highest (0.67) at −1.15 eV. It stays above half of that from −1.93 to −0.08 eV, which reaches beyond those 1.5 eV. Within 1.5 eV of the Fermi level it is lowest (0.33) at the Fermi level."]}, "run_times": {"this_property": ["Our DFT code, r²SCAN single point with density of states, 2 runs (12 atoms, 320 k-points, 2,025-point k-mesh for the density of states): 70 to 73 s each on 16 vCPUs (AMD EPYC).", "Of these, the runs added for the analysis of the shells (methods run: r²SCAN) used 19 vCPU-minutes.", "Of these, the runs added for the analysis of the Fermi level (methods run: r²SCAN) used 19 vCPU-minutes.", "A calculation may also rest on runs that weren't added for it."]}}